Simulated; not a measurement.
{"material": "amorphous Zr₆₂La₃₈ oxide", "family": "amorphous high-κ oxides", "design": {"base": "Zr", "second": "La", "second_percent": 38, "third": null, "third_percent": 0, "fourth": null, "fourth_percent": 0, "nitrogen": 0}, "nominal_atomic_percent": {"La": 13.52, "O": 64.41, "Zr": 22.06}, "method": "One cell of this glass, which learned potentials quenched from the melt and DFT then relaxed. One cell's values scatter about the glass's. Springs kept the hot anions from pairing. So fast a quench leaves more disorder than a real glass has, and the composition may really crystallise or unmix. VASP then calculated the cells in r²SCAN+rVV10 at one k-point, without spin. A cell counts as relaxed if no force is over 0.15 eV/Å. A learned potential proposes how the ions follow a strain or a field, and directions in which it slides are pinned. That can leave one cell's modulus a fifth too high. The moduli are Voigt's averages, an upper bound. Neighbours are counted within 1.32 times the cation's usual distance to its three nearest anions, and their means are over the cations. The mean bond length averages each kind of bond's median. The formation energy is from the elements' crystals and molecules, whose runs had their own cutoff and k-meshes, with no correction. The electrons' responses are plain r²SCAN's. The spectrum is of independent electrons on a finer mesh, with the empty bands raised by HSE06's shift. Tauc's line is fitted where α is 30,000 to 200,000 per cm, and no gap is given where it ends well below the cells' lowest transitions. The index is at 633 nm, from ε∞ in a finite field, with that spectrum's dispersion.", "check_against_measurements": {"summary": "Against measurements on dense films and bulk glasses of oxides and oxynitrides, this method's mean error, and its root-mean-square error in a change, were: density 1% low and 5% (45 cases); Young's modulus 18% low and 21% (29 cases); index 1% high and 3% (34 cases); dielectric constant κ 3% low and 37% (76 cases); Tauc gap 13% low and 23% (31 cases, and 1 with no value). Over amorphous materials of all sorts, they were 1% high and 2% for 50 bond lengths, and 1% high and 13% for 53 coordination numbers. No formation energy or thermal conductivity was compared.", "properties": {"density": {"bar": "met", "least_change_taken_as_resolved": "12%"}, "Young's modulus": {"bar": "missed, with an error in a change of 21% (23% among films), against a bar of 11% and 64% for predicting no change", "least_change_taken_as_resolved": "26%"}, "refractive index": {"bar": "missed, with an error in a change of 4.1% among films, against a bar of 3.5% and 19% for predicting no change", "least_change_taken_as_resolved": "7%"}, "dielectric constant κ": {"bar": "missed, with an error in a change of 37% (45% among films), against a bar of 15% and 90% for predicting no change", "least_change_taken_as_resolved": "57%"}, "Tauc gap": {"bar": "missed, with an error in a change of 23%, against a bar of 9% and 39% for predicting no change", "least_change_taken_as_resolved": "26%"}, "mean bond length": {"bar": "missed, with an error in a change of 2.7% among films, against a bar of 2% and 22% for predicting no change", "least_change_taken_as_resolved": "4%"}, "mean coordination number": {"bar": "missed, with an error in a change of 13% (15% among films), against a bar of 10% and 69% for predicting no change", "least_change_taken_as_resolved": "17%"}}}, "known_limit": "In the comparison with measurements, five of nine films with much La or Zr had a calculated κ of 1.6 to 1.8 times the measured one, though two of LaLuO₃ had a third too little. So a rise in κ that comes from adding either may not be real.", "atoms_in_the_cell": {"La": 14, "O": 65, "Zr": 22}, "density_g_per_cm3": 5.693, "youngs_modulus_gpa": 96.566, "mean_coordination": 6.417, "mean_bond_length_angstrom": 2.27, "formation_energy_ev_per_atom": -3.707, "static_dielectric_constant": 22.198, "refractive_index": 2.105, "tauc_gap_ev": 5.243, "bulk_modulus_gpa": 76.794, "shear_modulus_gpa": 37.416, "electronic_dielectric_constant": 4.288, "hse06_gap_between_levels_at_gamma_ev": 4.91, "failures": [], "structure_from_the_learned_potential": {"cubic_cell_side_angstrom": 11.403, "positions_angstrom": {"La": [[9.889, 5.849, 4.008], [9.888, 0.09, 8.174], [6.37, 10.675, 5.402], [5.922, 0.626, 9.021], [5.504, 2.788, 4.865], [3.081, 0.376, 3.04], [3.349, 4.449, 8.229], [10.152, 6.37, 9.597], [1.575, 8.187, 1.731], [5.995, 5.773, 6.697], [3.159, 5.169, 3.721], [0.616, 2.763, 5.816], [2.775, 0.232, 7.302], [5.591, 9.662, 1.774]], "O": [[7.065, 0.017, 0.736], [10.692, 2.016, 0.877], [1.196, 4.437, 1.848], [3.3, 5.953, 10.129], [5.49, 0.431, 3.264], [7.367, 9.491, 7.11], [1.777, 1.433, 1.21], [5.476, 7.301, 8.46], [10.486, 6.879, 6.136], [0.705, 5.152, 8.116], [10.397, 9.493, 7.171], [5.624, 4.929, 3.846], [1.499, 10.226, 0.301], [8.056, 6.267, 2.619], [5.716, 7.184, 1.806], [6.271, 8.226, 11.041], [9.049, 5.616, 0.08], [1.955, 2.568, 7.727], [4.971, 9.787, 9.25], [2.392, 9.674, 8.765], [7.103, 3.821, 6.113], [2.097, 2.528, 3.862], [5.617, 4.203, 8.593], [4.445, 2.499, 1.798], [1.073, 5.013, 5.147], [10.651, 7.573, 2.55], [0.484, 1.11, 9.761], [3.673, 8.583, 0.182], [10.202, 10.693, 10.296], [5.046, 0.888, 6.687], [10.025, 3.814, 2.686], [2.35, 3.41, 10.43], [3.158, 6.111, 1.319], [4.297, 9.411, 6.436], [10.019, 10.761, 1.396], [9.748, 3.721, 5.463], [11.125, 4.215, 10.645], [3.425, 9.423, 2.918], [9.426, 9.534, 4.782], [2.975, 6.665, 7.254], [8.427, 1.311, 5.888], [10.897, 1.571, 3.898], [5.542, 2.331, 10.81], [7.775, 6.854, 5.287], [7.69, 10.503, 9.542], [1.468, 8.508, 6.078], [0.647, 6.833, 11.207], [7.85, 2.972, 0.38], [2.374, 10.751, 5.092], [6.332, 5.553, 11.122], [8.121, 8.929, 1.655], [4.131, 0.03, 0.672], [4.559, 7.047, 4.872], [7.74, 2.03, 8.736], [3.507, 0.785, 9.664], [0.381, 0.33, 6.584], [6.223, 8.975, 3.913], [0.371, 9.917, 3.419], [8.325, 7.288, 8.161], [8.466, 4.577, 8.828], [8.721, 8.179, 10.607], [2.063, 7.201, 3.828], [4.109, 4.208, 5.994], [10.492, 2.545, 7.845], [7.406, 2.362, 3.127]], "Zr": [[6.346, 1.733, 1.503], [0.609, 2.644, 2.436], [9.873, 9.328, 2.863], [3.201, 8.605, 4.752], [7.692, 7.007, 0.743], [9.626, 3.771, 0.715], [0.542, 2.985, 9.199], [6.345, 6.839, 3.705], [6.907, 3.923, 10.042], [8.907, 8.244, 6.464], [7.004, 8.574, 9.109], [8.565, 3.189, 7.316], [1.749, 5.256, 0.02], [3.227, 10.253, 10.552], [9.075, 2.277, 4.248], [8.572, 10.148, 11.384], [0.082, 0.234, 0.159], [0.285, 10.048, 5.482], [1.024, 6.424, 6.507], [4.623, 6.784, 11.39], [3.549, 1.969, 0.003], [3.794, 8.383, 8.013]]}}, "structure_relaxed_by_dft": {"cubic_cell_side_angstrom": 11.334, "positions_angstrom": {"La": [[9.91, 5.671, 3.983], [9.894, 0.09, 8.129], [6.355, 10.611, 5.351], [5.943, 0.671, 9.046], [5.404, 2.684, 4.962], [3.053, 0.409, 2.991], [3.315, 4.616, 8.078], [10.157, 6.353, 9.333], [1.558, 8.146, 1.953], [6.51, 5.804, 6.97], [3.091, 4.887, 3.593], [0.821, 2.795, 5.8], [2.819, 0.341, 7.427], [5.531, 9.523, 1.846]], "O": [[7.034, 11.281, 0.809], [10.649, 2.093, 0.567], [0.894, 4.492, 1.743], [3.13, 6.167, 9.98], [5.43, 0.345, 3.294], [7.321, 9.515, 7.102], [1.731, 1.436, 1.143], [5.416, 7.277, 8.464], [10.518, 7.173, 5.77], [0.688, 5.637, 7.864], [10.326, 9.636, 6.748], [5.535, 4.599, 3.542], [1.508, 10.144, 0.496], [8.075, 5.888, 2.38], [5.681, 7.042, 1.823], [6.201, 8.176, 10.998], [8.709, 5.353, 10.994], [1.951, 2.685, 7.864], [4.921, 9.751, 9.237], [2.34, 9.62, 8.829], [7.084, 3.746, 6.026], [2.051, 2.658, 3.654], [5.531, 4.153, 8.59], [4.392, 2.454, 1.87], [0.848, 5.011, 4.952], [10.583, 7.512, 2.636], [0.61, 0.869, 9.69], [3.675, 8.587, 0.357], [10.153, 10.497, 10.273], [5.132, 0.909, 6.782], [9.89, 3.559, 2.708], [2.384, 3.509, 10.432], [3.036, 6.069, 1.299], [4.325, 9.427, 6.429], [9.901, 10.689, 1.458], [9.762, 3.582, 5.468], [11.077, 4.337, 10.47], [3.334, 9.347, 3.094], [8.592, 9.58, 4.525], [3.065, 6.747, 6.978], [8.49, 1.223, 6.027], [10.945, 1.423, 3.877], [5.544, 2.361, 10.809], [7.869, 6.722, 5.1], [7.644, 10.462, 9.539], [1.747, 8.744, 6.028], [0.484, 6.937, 11.126], [7.804, 2.929, 0.484], [2.337, 0.031, 5.14], [6.137, 5.492, 11.047], [8.065, 8.726, 1.655], [4.18, 0.049, 0.712], [4.844, 6.545, 5.039], [7.77, 2.111, 8.855], [3.506, 0.818, 9.699], [0.441, 0.488, 6.777], [5.757, 8.697, 4.055], [0.267, 9.861, 3.503], [8.262, 7.311, 7.918], [8.219, 4.695, 8.444], [8.616, 8.057, 10.456], [2.237, 7.041, 4.08], [3.594, 3.8, 5.785], [10.476, 2.63, 7.976], [7.412, 2.104, 3.224]], "Zr": [[6.319, 1.669, 1.569], [0.533, 2.626, 2.357], [9.706, 9.251, 2.908], [3.748, 8.253, 4.794], [7.594, 6.839, 0.626], [9.537, 3.814, 0.725], [0.593, 2.791, 9.358], [6.359, 6.41, 3.614], [6.937, 3.912, 9.998], [8.847, 8.34, 6.204], [6.945, 8.577, 9.037], [8.576, 3.082, 7.246], [1.587, 5.362, 11.292], [3.199, 10.205, 10.604], [9.111, 2.103, 4.275], [8.499, 10.009, 0.016], [0.056, 0.149, 0.197], [0.602, 10.25, 5.445], [1.11, 6.634, 6.139], [4.518, 6.764, 11.315], [3.563, 2.047, 0.036], [3.717, 8.377, 7.999]]}}, "run_times": ["melt and quench on the learned potential PET-MAD-S 1.6, 6 runs (101 to 104 atoms): 5,806 to 8,698 s each on 4 vCPUs (AMD EPYC).", "r²SCAN+rVV10 relaxation in VASP, 6 runs (101 to 104 atoms): 322 to 5,520 s each on 16 vCPUs (AMD EPYC, Intel Xeon).", "r²SCAN response to a field in VASP, 4 runs (101 to 104 atoms): 2,174 to 5,664 s each on 16 vCPUs (AMD EPYC, Intel Xeon).", "r²SCAN+rVV10 force constants in VASP, 4 runs (101 to 104 atoms): 860 to 1,287 s each on 16 vCPUs (AMD EPYC, Intel Xeon).", "r²SCAN+rVV10 elastic constants in VASP, 6 runs (101 to 104 atoms): 1,189 to 2,270 s each on 16 vCPUs (AMD EPYC, Intel Xeon).", "HSE06 levels in VASP, 4 runs (101 to 104 atoms): 405 to 517 s each on 16 vCPUs (AMD EPYC, Intel Xeon).", "r²SCAN optical spectrum in VASP, 4 runs (101 to 104 atoms): 870 to 1,701 s each on 16 vCPUs (AMD EPYC, Intel Xeon)."]}